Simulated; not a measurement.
{"molecule": "NbOF3", "what": "The cross section and rate for the ionisation of trifluorooxoniobium by electrons, with its polarisability, in the gas", "formula": "F3NbO", "about": "Each species is calculated as one molecule in vacuum, in its lowest form found. Molecules are chosen to fill series, and some have never been made.", "series": ["The ions of MOF3, in the gas", "The ions of Nb(O)X3, in the gas", "The ions of NbOFₙ, in the gas"], "method": {"structure": "The lowest form found of the neutral, a singlet, from starts that the learned potential OrbMol-v2 proposed. It was relaxed in ωB97X-D3(BJ), in PySCF.", "cross_section": "The binary-encounter-Bethe (BEB) model of Kim and Rudd (Phys. Rev. A 50, 3954), a formula with no fitted constant, on the binding and kinetic energies of Hartree–Fock orbitals from PySCF 2.15.1. Those are in def2-TZVP. The level with the largest share (100%) of the orbital that ωB97X-D3(BJ)'s ion lacks is moved to ωB97M-V's vertical ionisation energy, as is any that lies above that, and the others keep Hartree–Fock's energies, which are often too deep. The rates depend strongly on those levels, so they're rougher than the peak. It's the total over all the ions that a collision gives, but leaves out excitation followed by autoionisation. Orbitals of like energies are listed together. Atoms beyond Ne have that basis uncontracted, and SBKJC core potentials, after Huo and Kim (Chem. Phys. Lett. 319, 576). Ionisation from those cores is left out.", "on_G₀W₀'s_levels": "The same sum, on ωB97X-D3(BJ)'s orbitals in that basis, with their binding energies from PySCF's G₀W₀ (density-fitted, by analytic continuation), and with no level moved. Each estimates a band of the photoelectron spectrum, without spin–orbit coupling, though beyond about 20 eV a real band often breaks up into satellites. Levels that DFT puts deeper than 40 eV only keep DFT's energies, and are marked so. A level's make-up is Löwdin's, in the free atoms' orbitals.", "dipole_and_polarisability": "ωB97M-V without its VV10 term, in PySCF, with all electrons in x2c-TZVPPall and diffuse functions. The polarisability is the electronic part alone, from the dipole in small static fields."}, "checks_against_measurements": ["On 1 measured peak cross section of a transition metal's compound, BEB on Hartree–Fock's levels is off by 0.30 Å² (2.0%), but that is too few to judge. BEB on G₀W₀'s levels is off by 9.7%.", "The rates, and the cross sections away from the peak, aren't checked.", "On 23 measured first photoelectron bands of transition metals' compounds (mostly closed shells), G₀W₀ is off by a mean of 0.25 eV (2.6%) and at most 0.7 eV, which passes the limit of 5% that was set beforehand. Their deeper levels aren't checked.", "On 16 measured polarisabilities (of hydrides, halides, three metallocenes and OsO4), ωB97M-V is off by a mean of 0.31 Å³ (3.6%), which passes the limit of 6% that was set beforehand, as do its trends. It had no case like this one, so this counts as unchecked."], "vertical_ionisation_energy_eV": {"ωB97M-V": 13.1, "PBE0-D3(BJ)": 12.96, "r²SCAN-D4": 12.78, "B2GP-PLYP-D3(BJ)": 13.43, "CCSD(T)": 13.42}, "Hartree–Fock_orbitals_[binding_eV,kinetic_eV,electrons]": [[14.9, 60.1, 4, "moved to the ionisation energy"], [15.4, 69.9, 2], [18.2, 83.8, 6], [18.7, 81.3, 2], [19.3, 76.5, 6], [19.8, 78.9, 4], [34.0, 82.7, 2], [42.7, 104.8, 6], [51.4, 48.1, 6], [80.2, 31.1, 2], [560.8, 794.6, 2], [716.2, 1013.4, 6]], "BEB_cross_section_Å²": {"15 eV": 0.18, "20 eV": 0.924, "30 eV": 3.19, "50 eV": 5.64, "70 eV": 6.77, "100 eV": 7.35, "200 eV": 6.83, "500 eV": 4.54, "1000 eV": 2.9}, "its_peak": {"eV": 116, "Å²": 7.4}, "BEB_rate_coefficient_for_Maxwellian_electrons_m³_per_s": {"kT = 2 eV": {"value": 2.6e-17, "with_the_methods'_highest_and_lowest_ionisation_energies": [2.3e-17, 3.1e-17]}, "kT = 3 eV": {"value": 3.7e-16, "with_the_methods'_highest_and_lowest_ionisation_energies": [3.4e-16, 4.1e-16]}, "kT = 5 eV": {"value": 3.9e-15, "with_the_methods'_highest_and_lowest_ionisation_energies": [3.7e-15, 4.1e-15]}, "kT = 10 eV": {"value": 3e-14, "with_the_methods'_highest_and_lowest_ionisation_energies": [2.9e-14, 3.1e-14]}}, "on_G₀W₀'s_levels": {"G₀W₀_levels_[binding_eV,kinetic_eV,electrons,make-up]": [[13.4, 65.7, 4, "69% O 2p"], [13.6, 73.1, 2, "66% O 2p"], [15.7, 85.5, 6, "99% F 2p"], [16.2, 81.9, 2, "91% F 2p"], [16.8, 74.2, 6, "75% F 2p"], [17.2, 78.5, 4, "78% F 2p"], [27.9, 84.4, 2, "79% O 2s"], [36.8, 107.6, 6, "88% F 2s"], [45.3, 46.3, 6, "91% Nb 4p", "DFT's"], [70.1, 31.1, 2, "97% Nb 4s", "DFT's"], [524.1, 793.8, 2, "100% O 1s", "DFT's"], [674.4, 1012.9, 6, "100% F 1s", "DFT's"]], "BEB_cross_section_Å²": {"15 eV": 0.186, "20 eV": 1.53, "30 eV": 4.17, "50 eV": 6.95, "70 eV": 8.18, "100 eV": 8.74, "200 eV": 7.97, "500 eV": 5.24, "1000 eV": 3.32}, "its_peak": {"eV": 110, "Å²": 8.77}, "BEB_rate_coefficient_for_Maxwellian_electrons_m³_per_s": {"kT = 2 eV": 3.5e-17, "kT = 3 eV": 5.2e-16, "kT = 5 eV": 5.4e-15, "kT = 10 eV": 4e-14}, "agreement": "Its first level, at 13.41 eV, is 2% above ωB97M-V's vertical ionisation energy. Its peak is 18% above that on Hartree–Fock's levels, and its rate at kT = 3 eV is 40% above theirs."}, "in_ωB97M-V": {"dipole_moment_D": 1.15, "mean_polarisability_Å³": 5.71}, "atoms_in_ωB97X-D3(BJ)_Å": "Nb 0.000 0.000 0.000; O 0.419 -1.623 -0.030; F 0.065 0.648 -1.744; F 1.222 0.894 1.083; F -1.723 0.140 0.691", "run_times": ["ωB97X-D3(BJ) relaxations of a neutral species, with its vibrations, and its single points in four functionals and with spin–orbit coupling, and its ions at that structure, its Hartree–Fock orbitals and its dipole in small fields, in PySCF (5 atoms): 672 s on 4 vCPUs (AMD EPYC).", "ωB97X-D3(BJ) single points of a neutral and its cation, with the neutral's Hartree–Fock orbitals and G0W0 levels, in PySCF (5 atoms): 39 s on 4 vCPUs (Intel Xeon)."]}